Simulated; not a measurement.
{"material": "P6/mmm VB₂(10-11) on P-6m2 WC(10-11)", "family": "joints between two conductors", "design": {"substrate": "WC", "film": "VB2", "fit": 1}, "method": "One abrupt interface between two stoichiometric slabs in vacuum, at 0 K, with the film strained to the substrate. Indices are on the axes of each space group's standard setting. Each crystal was relaxed beforehand in r²SCAN+rVV10 in VASP. The learned potential PET-MAD ranked its faces and endings, and with D3 chose the arrangement, and but for magnetic metals and some other magnets set the film's thinning and inner displacements and each slab's far face, which DFT holds as they are. r²SCAN+rVV10 in our DFT code (PAW, 480 eV, dipole correction) relaxed up to 6 Å on each side of the interface, and the same atoms of each slab alone, for up to three pairs of endings. The values are those of the pair with the highest work of separation less the cost of its two cuts, which is the potential's less what the bare slabs gain in DFT.", "check_against_measurements": {"summary": "The works were compared with published values for 30 pairs. The 6 pairs of solid elements, whose values rest on estimated surface energies, were 0.27 J/m² off (root mean square), but the 24 of a metal on a carbide, nitride or boride, mostly measured as liquid drops and then raised by 28% (the median by which the solid metals' calculated surface energies exceed their liquids' measured surface tensions), were 1.3 J/m² too high on average, and their differences hardly beat predicting none (1.15 against 1.26 J/m²). The work functions of 41 faces, nearly all of elements, were 0.31 eV off, and 0.11 eV too low on average. Works between other compounds, and the distance, are unchecked. About a fifth of the library was added after this comparison: most of its magnets, ordered alloys and semimetals, every crystal of over 24 atoms, and those with Pr, Nd or a noble gas.", "properties": {"work of separation": {"bar": "missed, with an error in a change of 1.18 J/m², against a bar of 0.45 and 1.44 for predicting no change", "least_change_taken_as_resolved": "1.45 J/m²"}, "contact potential": {"bar": "missed, with an error in a change of 0.41 eV, against a bar of 0.30 and 0.82 for predicting no change", "least_change_taken_as_resolved": "0.45 eV"}}}, "warnings": ["Nothing tests how far the two crystals would react in time, or whether this interface could be grown. Other faces, endings or oxygen contents can give very different values."], "substrate": {"formula": "WC", "space_group": "P-6m2", "lattice_lengths_A": [2.905, 2.905, 2.833], "face": "(10-11)", "cells_in_the_ending": 1, "outer_planes_before_relaxing": "W, C at 0.3 Å, W at 1.9 Å, C at 2.2 Å", "on_the_relaxed_bare_face": "each element's outermost atom lies at a depth of 0.0 Å for W and 0.2 Å for C", "bare_work_function_eV": 4.2}, "film": {"formula": "VB2", "space_group": "P6/mmm", "lattice_lengths_A": [2.986, 2.986, 3.008], "face": "(10-11)", "cells_in_the_ending": 1, "outer_planes_before_relaxing": "B, V at 0.3 Å, B at 0.7 Å, B at 2.0 Å", "on_the_relaxed_bare_face": "each element's outermost atom lies at a depth of 0.0 Å for B and 0.5 Å for V", "note": "The lattice lengths are the unstrained crystal's, and the bare levels the strained film's.", "bare_work_function_eV": 4.75}, "fit": "1 cell of VB₂(10-11) on 1 of WC(10-11), with [1-210] along [1-210], in 11.0 Å² and 32 atoms; the film is strained by −2.7% and −4.5% in the plane and +1.6% along its normal", "values": {"work_of_separation_J_per_m2": 6.22, "shortest_distance_across_A": 2.22, "contact_potential_eV": 0.55}, "standard_errors": {}, "definitions": {"work_of_separation_J_per_m2": "The energy to part the interface into two relaxed slabs, with the film still strained.", "shortest_distance_across_A": "The shortest distance between an atom of the substrate and one of the film.", "contact_potential_eV": "The film's work function less the substrate's, on the bare faces that join."}, "search": ["the learned potential PET-MAD, with D3's dispersion, relaxed 32 placings, and has a work of separation of 6.72 J/m² for this one", "WC ends, before relaxing and in one cell of its face, in W, C at 0.3 Å, W at 1.9 Å, C at 2.2 Å", "VB₂ ends, before relaxing and in one cell of its face, in B, V at 0.3 Å, B at 0.7 Å, B at 2.0 Å"], "other_endings": [], "bonding": "shortest distance across 2.22 Å (V–C, the film's atom first); contacts within 1.17 times their covalent radii and 0.7 Å of both atoms' shortest: V–C 9.1 per nm² at 2.22 Å, B–W 27.3 per nm² at 2.26–2.29 Å, V–W 9.1 per nm² at 2.91 Å", "structure": {"cell_A": [[2.905, 0.0, 0.0], [1.452, 3.789, 0.0], [0.0, 0.0, 38.4]], "symbols": "C W C W C W C W C W C W C W B V B B V B B V B B V B B V B B V B", "substrate_atoms": 14, "positions_from_the_learned_potential_A": [[2.9, 2.94, 7.32], [1.45, 1.4, 7.6], [2.9, 0.86, 9.16], [2.9, 3.02, 9.45], [1.45, 2.51, 11.05], [2.9, 0.9, 11.36], [1.45, 0.39, 12.94], [1.45, 2.57, 13.25], [2.9, 2.06, 14.83], [1.45, 0.44, 15.14], [1.45, 3.72, 16.7], [2.91, 2.1, 17.04], [1.45, 1.6, 18.61], [1.45, 3.76, 18.91], [1.45, 0.48, 31.08], [2.9, 2.03, 30.61], [1.45, 3.65, 30.62], [1.45, 2.66, 29.1], [1.45, 0.49, 28.72], [2.9, 2.11, 28.43], [2.9, 1.04, 27.11], [1.45, 2.67, 26.78], [1.45, 0.5, 26.44], [2.9, 3.22, 25.12], [2.9, 1.05, 24.8], [1.45, 2.68, 24.47], [1.45, 1.6, 23.16], [2.9, 3.23, 22.83], [2.9, 1.07, 22.49], [1.45, 3.77, 21.18], [1.45, 1.6, 20.87], [2.9, 3.18, 20.54]], "relaxed_positions_A": [[2.9, 2.94, 7.32], [1.45, 1.4, 7.6], [2.9, 0.86, 9.16], [2.9, 3.02, 9.45], [1.45, 2.51, 11.05], [2.9, 0.9, 11.36], [1.45, 0.39, 12.94], [1.45, 2.57, 13.25], [2.9, 2.06, 14.82], [1.45, 0.45, 15.13], [1.45, 3.73, 16.69], [2.91, 2.11, 17.02], [1.46, 1.61, 18.61], [1.46, 3.78, 18.87], [1.45, 0.52, 31.1], [2.9, 2.07, 30.62], [1.45, 3.69, 30.63], [1.45, 2.7, 29.11], [1.45, 0.53, 28.73], [2.9, 2.15, 28.44], [2.9, 1.08, 27.12], [1.45, 2.71, 26.79], [1.45, 0.54, 26.46], [2.9, 3.26, 25.13], [2.9, 1.09, 24.8], [1.45, 2.72, 24.46], [1.45, 1.64, 23.15], [2.91, 3.26, 22.81], [2.91, 1.11, 22.46], [1.46, 3.8, 21.16], [1.46, 1.63, 20.82], [2.91, 3.21, 20.51]], "largest_force_eV_per_A": 0.014}, "run_times": ["structure search with the learned potential PET-MAD and D3 (32 atoms): 150 s on 16 vCPUs (AMD EPYC).", "r²SCAN+rVV10 relaxation of a slab in our DFT code, 3 runs (14 to 32 atoms): 32 to 115 s each on 16 vCPUs (AMD EPYC, Intel Xeon).", "r²SCAN+rVV10 single point of a slab in our DFT code, 3 runs (14 to 32 atoms): 9 to 41 s each on 16 vCPUs (AMD EPYC)."]}